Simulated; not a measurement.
{"formula": "V8Al4CN3", "space_group": "P-3m1", "property": "electric field gradients and quadrupole couplings", "method": {"name": "r²SCAN", "program": "dft", "known_error": "In our tests on 74 crystals, none a known magnet or with a U, 83 quadrupole couplings lay typically 10% from the measured ones, but small ones can be far off, and in four salts with nearly degenerate d orbitals Fe's Mössbauer splittings were mostly 1.6 to 3 times too large."}, "notes": ["The gradients are for atoms at rest. Vzz is the tensor's principal value of largest size. A coupling is the size of eQVzz/h, for the isotope's tabulated quadrupole moment Q (Stone, IAEA, INDC(NDS)-0833, 2021). A site's number counts its element's sites in the structure's order.", "The gradients are those of the magnetic state, whose order, uneven filling of the orbitals or slight distortion can give a site a gradient or an asymmetry that the structure's symmetry forbids. Where it makes a site's atoms differ, the largest is given. An NQR line leaves out the hyperfine field of that order, which would split it."], "caution": "The crystal's structure or ground state is in some doubt; see the notes after the results.", "values": {"sites": {"V1": {"Vzz_1e21_V_per_m2": 1.9, "asymmetry": 0.04, "isotope": "51V", "quadrupole_coupling_size_MHz": 2.39, "highest_NQR_line_MHz": 0.512}, "V2": {"Vzz_1e21_V_per_m2": 0.67, "asymmetry": 0.17, "isotope": "51V", "quadrupole_coupling_size_MHz": 0.838, "highest_NQR_line_MHz": 0.179}, "V3": {"Vzz_1e21_V_per_m2": -0.6, "asymmetry": 0.41, "isotope": "51V", "quadrupole_coupling_size_MHz": 0.751, "highest_NQR_line_MHz": 0.158}, "V4": {"Vzz_1e21_V_per_m2": -0.85, "asymmetry": 0.28, "isotope": "51V", "quadrupole_coupling_size_MHz": 1.07, "highest_NQR_line_MHz": 0.227}, "Al1": {"Vzz_1e21_V_per_m2": -3.65, "asymmetry": 0.05, "Vzz_axis": "along c", "isotope": "27Al", "quadrupole_coupling_size_MHz": 12.9, "highest_NQR_line_MHz": 3.88}, "Al2": {"Vzz_1e21_V_per_m2": -3.49, "asymmetry": 0.01, "Vzz_axis": "along c", "isotope": "27Al", "quadrupole_coupling_size_MHz": 12.4, "highest_NQR_line_MHz": 3.72}, "C": {"Vzz_1e21_V_per_m2": 0.18, "asymmetry": 0.17}, "N1": {"Vzz_1e21_V_per_m2": 0.37, "asymmetry": 0.2, "isotope": "14N", "quadrupole_coupling_size_MHz": 0.181, "highest_NQR_line_MHz": 0.145}, "N2": {"Vzz_1e21_V_per_m2": 0.19, "asymmetry": 0.31, "isotope": "14N", "quadrupole_coupling_size_MHz": 0.094, "highest_NQR_line_MHz": 0.078}}}, "structure": {"cell": {"a": 2.858, "c": 26.383}, "sites": [["V", "2d", "1/3", "2/3", 0.0431], ["V", "2d", "1/3", "2/3", 0.2065], ["V", "2d", "1/3", "2/3", 0.5432], ["V", "2d", "1/3", "2/3", 0.7078], ["Al", "2d", "1/3", "2/3", 0.3744], ["Al", "2d", "1/3", "2/3", 0.875], ["C", "1a", 0, 0, 0], ["N", "1b", 0, 0, 0.5], ["N", "2c", 0, 0, 0.2492]], "relaxed_in": "r²SCAN", "starting_structure": "a calculated one, made by putting other elements into a structure from the Materials Project or the Crystallography Open Database and relaxing it with the learned potential PET-OMat"}, "ground_state": {"method": "r²SCAN", "program": "dft", "energy_above_hull_meV_per_atom": 28, "magnetic_order": "antiferromagnetic"}, "notes_on_the_results": {"notes": ["By Löwdin's projections, Al1's p orbital along the axis of Vzz holds 1.02 electrons, and the two across it 0.70 each on average; Al2's p orbital along the axis of Vzz holds 1.01 electrons, and the two across it 0.71 each on average. These counts move charge from anions to cations, so they compare only between sites with like neighbours, and to about 0.03 electron. In our tests such counts followed large changes of a gradient, but not always those of about 10%.", "At V1, V2, V3, V4, C, N1 and N2, a coarser mesh of k-points may change the gradient by up to a quarter, or by 0.04 × 10²¹ V/m² where it is small.", "The remaining notes are on the crystal's structure and ground state.", "DFT often gives a metal weak moments that the real one lacks, so this one's may not be real.", "In its magnetic order, a distortion shifts atoms by up to 0.01 Å, which is averaged out in the structure that is given."]}, "run_times": {"this_property": ["r²SCAN single point with electric field gradients, 2 runs (32 atoms, spin-polarised): 84 s (140 k-points) and 2.2 min (252 k-points) on 16 vCPUs (AMD EPYC).", "r²SCAN single point (32 atoms, 300 k-points, spin-polarised): 2.0 min on 16 vCPUs (AMD EPYC).", "Together these used 90 vCPU-minutes."]}}